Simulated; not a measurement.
{"material": "amorphous SiO₂/largely crystalline HfO₂ with an oxide layer of 75% Sn and 25% Lu", "family": "dipole layers between amorphous silica and largely crystalline hafnia", "design": {"dopant": "Lu", "codopant": "Sn", "share": 75}, "added_cations_1e14_per_cm2": {"Lu": 1.81, "Sn": 5.44}, "method": "Learned potentials made this structure. NEP89 quenched the two films, and PET-MAD relaxed them, and then, with every mass set to 25 u, melted the middle of the stack at 5000 K, held it at 3200 K for 4.5 ps, cooled it to 1400 K in 9 ps and then to 100 K, and relaxed it. r²SCAN at 500 eV (PAW, Γ point, dipole correction) then relaxed it for up to 12 steps, towards 0.12 eV/Å. Atoms tagged 0 stayed where the potentials put them, and those tagged 2 moved as one body. The undoped stacks' and crystalline oxides' values were calculated beforehand in the DFT code, with the same PAW files. A threshold shift is the vacuum step of a blank, which is the same stack with a layer of HfO₂, less this stack's.", "check_against_measurements": "This method missed its check: for six elements, differences between mean shifts were 0.32 V off, where 0.25 was allowed and predicting no change gives 0.44. That supports a large change's direction, and not its size. The other quantities are unchecked. No measured shift was compared for Lu. No measured shift was compared for Sn.", "limits": "There is no silicon channel, gate metal or fixed charge, and the layer was put at the interface by hand. The potentials have no explicit long-range electrostatics. PET-MAD's energies favour large dipoles more than r²SCAN's do, so it probably exaggerates differences between layers. The slab's free faces can set its gap. The melt's height is fixed by an assumed volume for each oxide, which the added thickness mostly repeats.", "note": "This is one small glass. Its step scatters from glass to glass by 0.6 to 1.2 V, depending on the layer, so only the mean of many is a prediction. A state's shares are as the DFT code divides it among the atoms, and another division would give other shares.", "zero_of_the_shifts": "The blank only adds HfO₂ to HfO₂, which should shift nothing, yet its vacuum step lies 0.26 ± 0.05 V from that of the stack with no layer, for an unknown cause. So the zero of these shifts is unsure by about that much, and those from the blank were mostly more negative than the measured ones. This layer's mean shift is negative from the blank and positive from the stack with no layer, so the calculation doesn't show which way it moves a threshold.", "threshold_shift_of_all_cells_V": {"mean": -0.09, "standard_error": 0.071, "cells": 122, "mean_from_the_stack_with_no_layer": 0.162}, "r2SCAN": {"vacuum_step_hafnia_less_silica_eV": -1.902, "slab_gap_eV": 2.691, "highest_filled_state_shares": {"O": 0.93, "Si": 0.06, "Hf": 0.0, "Sn": 0.0, "Lu": 0.0}, "lowest_empty_state_shares": {"O": 0.59, "Si": 0.02, "Hf": 0.04, "Sn": 0.34, "Lu": 0.01}, "threshold_shift_V": 0.895, "largest_force_left_eV_per_angstrom": 0.091, "dopants": {"Lu": {"effective_coordination_number": 5.38, "oxygen_bond_angstrom": 2.193, "share_of_its_oxygens_on_Si": 0.17, "share_of_its_oxygens_on_Hf": 0.75}, "Sn": {"effective_coordination_number": 5.11, "oxygen_bond_angstrom": 2.054, "share_of_its_oxygens_on_Si": 0.33, "share_of_its_oxygens_on_Hf": 0.48}}, "Si_O_Si_bridges": 41, "oxygens_on_one_Si": 13, "O_O_bonds": 0}, "structure_from_the_learned_potentials": {"cell_angstrom": [10.5, 10.5, 29.0], "elements": "O Si O Si O O O O O O Si O Si O O O O Si O Si O O O Si O O Si O O O O Si Si Si O O Si O Si O O O O O O O Si Si Si O Si O Si Si O Si O O O O Si O Si Si O O O O O O Si O O Hf O O Hf Hf Hf Hf O Hf O O Hf O Hf Hf Hf Hf O Hf O O O Hf O O Hf Hf O O O O O O O O O O O Hf Hf O O O O O Hf O Hf Hf O Hf Hf O O O Hf O O O O O O O Hf O O O O O O O O O Sn Lu O O O O O O Lu Sn Sn O O O Sn O O Sn O Sn O", "tags": "01110011101001001010010001100110000011100011000111010000011110111111101121121222211212222111122112211222212212121121222121121112222112111112121111111111111111111111111", "positions_angstrom": [[3.092, 1.121, 7.49], [9.449, 7.664, 11.695], [5.142, 6.118, 9.904], [6.878, 9.177, 11.037], [2.183, 6.984, 5.699], [3.866, 6.94, 7.74], [2.273, 2.244, 9.401], [10.217, 7.616, 10.264], [4.779, 2.36, 10.756], [9.058, 6.115, 8.408], [1.767, 10.285, 11.181], [5.565, 9.463, 7.332], [1.804, 0.98, 8.456], [0.367, 5.082, 10.059], [3.583, 2.873, 5.676], [0.832, 9.074, 6.338], [10.027, 2.065, 9.922], [8.568, 6.41, 6.898], [1.674, 10.265, 9.539], [7.041, 9.083, 7.894], [3.903, 4.361, 7.973], [0.097, 8.345, 16.831], [1.005, 6.893, 8.011], [4.42, 4.039, 6.459], [9.868, 6.897, 6.009], [5.742, 8.16, 11.592], [6.218, 1.8, 11.259], [9.535, 0.22, 5.33], [8.294, 2.97, 7.959], [8.143, 2.341, 14.979], [2.367, 8.866, 11.62], [8.001, 0.454, 5.862], [0.483, 0.132, 6.064], [3.167, 1.306, 5.885], [6.786, 10.088, 5.124], [8.024, 4.979, 6.275], [1.748, 4.959, 10.976], [3.607, 6.613, 12.138], [7.528, 5.888, 12.95], [7.524, 7.674, 7.14], [7.779, 2.079, 5.684], [0.487, 0.898, 7.511], [7.087, 8.903, 9.459], [6.045, 5.721, 12.35], [7.997, 10.326, 7.392], [5.934, 3.531, 6.666], [3.774, 6.914, 6.095], [8.657, 2.46, 9.417], [3.138, 2.285, 10.768], [0.437, 0.192, 12.019], [7.532, 3.424, 6.608], [10.439, 7.791, 12.965], [3.947, 5.738, 8.846], [5.308, 9.598, 5.735], [4.627, 8.132, 5.384], [0.841, 7.464, 6.487], [4.285, 0.281, 5.318], [7.285, 2.44, 10.214], [6.361, 0.194, 11.2], [8.318, 8.865, 11.728], [7.008, 3.16, 14.046], [4.343, 5.45, 5.631], [10.459, 6.407, 9.191], [5.043, 6.668, 11.462], [7.611, 7.091, 14.071], [5.06, 5.051, 17.01], [2.537, 3.616, 11.46], [2.688, 5.674, 9.855], [7.854, 4.487, 13.676], [1.712, 0.873, 5.253], [0.968, 4.85, 19.295], [10.342, 4.817, 15.521], [3.69, 3.103, 21.869], [6.87, 8.333, 18.013], [3.137, 4.381, 15.426], [8.89, 8.35, 23.823], [1.754, 1.64, 17.908], [10.187, 3.099, 23.452], [2.276, 8.351, 22.351], [4.939, 3.099, 23.453], [6.411, 10.099, 22.061], [4.491, 2.974, 16.474], [5.558, 7.602, 16.57], [8.94, 6.598, 21.866], [9.24, 10.124, 19.793], [8.89, 1.352, 23.823], [10.187, 6.598, 23.451], [10.188, 10.098, 23.452], [7.524, 1.349, 22.348], [1.342, 8.222, 18.22], [2.731, 8.208, 20.165], [6.447, 5.056, 18.579], [8.611, 6.251, 11.815], [8.939, 10.098, 21.866], [3.641, 8.352, 23.827], [9.307, 2.988, 19.705], [5.678, 3.328, 14.878], [3.641, 4.856, 23.828], [2.275, 4.852, 22.352], [3.837, 6.53, 19.696], [1.896, 6.582, 14.851], [0.831, 4.849, 23.874], [3.641, 1.352, 23.826], [8.891, 4.851, 23.824], [1.162, 6.601, 22.063], [2.385, 4.941, 20.109], [8.941, 3.099, 21.865], [6.084, 8.348, 23.872], [0.718, 2.628, 14.144], [6.412, 3.099, 22.063], [0.509, 6.247, 18.628], [4.938, 10.098, 23.453], [7.542, 0.308, 15.416], [7.861, 8.322, 20.133], [6.083, 1.349, 23.874], [10.383, 8.465, 19.682], [1.162, 3.099, 22.064], [1.162, 10.101, 22.063], [7.525, 4.849, 22.348], [8.457, 3.335, 17.874], [2.274, 1.35, 22.352], [9.178, 6.632, 19.759], [7.987, 6.506, 18.131], [7.524, 8.35, 22.348], [6.495, 1.052, 18.6], [3.152, 3.228, 18.15], [4.978, 4.832, 20.022], [3.69, 10.1, 21.868], [4.938, 6.598, 23.452], [6.411, 6.599, 22.061], [3.69, 6.602, 21.868], [10.245, 4.776, 20.375], [3.117, 1.539, 16.417], [0.833, 8.35, 23.876], [0.197, 1.556, 16.612], [2.55, 1.522, 20.105], [4.129, 2.984, 19.83], [7.768, 4.844, 20.176], [10.352, 1.245, 19.478], [0.833, 1.348, 23.876], [5.756, 3.032, 18.351], [6.083, 4.848, 23.874], [2.978, 6.93, 17.81], [5.517, 9.735, 18.605], [0.624, 3.498, 18.478], [8.063, 10.198, 18.181], [6.085, 8.207, 14.751], [9.787, 8.342, 14.977], [6.167, 1.18, 16.61], [2.085, 10.109, 18.238], [6.328, 10.056, 14.111], [6.675, 2.282, 12.729], [5.632, 6.988, 19.065], [7.719, 8.856, 16.061], [3.696, 10.16, 19.704], [2.285, 7.782, 13.248], [1.44, 4.577, 14.312], [9.406, 10.435, 14.612], [4.173, 7.64, 14.465], [1.28, 5.462, 12.481], [0.674, 0.647, 13.944], [7.869, 1.434, 20.176], [2.853, 0.946, 11.625], [9.633, 3.135, 16.192], [5.121, 1.278, 20.055], [3.786, 6.319, 16.024], [1.475, 9.378, 14.455]]}, "structure_after_r2SCAN": {"cell_angstrom": [10.5, 10.5, 29.0], "elements": "O Si O Si O O O O O O Si O Si O O O O Si O Si O O O Si O O Si O O O O Si Si Si O O Si O Si O O O O O O O Si Si Si O Si O Si Si O Si O O O O Si O Si Si O O O O O O Si O O Hf O O Hf Hf Hf Hf O Hf O O Hf O Hf Hf Hf Hf O Hf O O O Hf O O Hf Hf O O O O O O O O O O O Hf Hf O O O O O Hf O Hf Hf O Hf Hf O O O Hf O O O O O O O Hf O O O O O O O O O Sn Lu O O O O O O Lu Sn Sn O O O Sn O O Sn O Sn O", "tags": "01110011101001001010010001100110000011100011000111010000011110111111101121121222211212222111122112211222212212121121222121121112222112111112121111111111111111111111111", "positions_angstrom": [[3.092, 1.121, 7.49], [9.384, 7.753, 11.553], [5.147, 6.114, 9.879], [6.805, 9.206, 10.993], [2.183, 6.984, 5.699], [3.866, 6.94, 7.74], [2.234, 2.274, 9.382], [10.218, 7.711, 10.168], [4.739, 2.481, 10.716], [9.058, 6.115, 8.408], [1.8, 10.333, 11.2], [5.565, 9.463, 7.332], [1.804, 0.98, 8.456], [0.337, 5.11, 10.019], [3.583, 2.873, 5.676], [0.832, 9.074, 6.338], [9.964, 2.07, 9.989], [8.568, 6.41, 6.898], [1.669, 10.295, 9.56], [7.041, 9.083, 7.894], [3.903, 4.361, 7.973], [-0.228, 8.373, 16.729], [1.005, 6.893, 8.011], [4.42, 4.039, 6.459], [9.868, 6.897, 6.009], [5.716, 8.14, 11.587], [6.141, 1.817, 11.174], [9.535, 0.22, 5.33], [8.294, 2.97, 7.959], [8.13, 2.347, 14.71], [2.386, 8.897, 11.604], [8.001, 0.454, 5.862], [0.483, 0.132, 6.064], [3.167, 1.306, 5.885], [6.786, 10.088, 5.124], [8.024, 4.979, 6.275], [1.705, 4.971, 10.924], [3.555, 6.595, 12.093], [7.534, 5.883, 12.723], [7.524, 7.674, 7.14], [7.779, 2.079, 5.684], [0.487, 0.898, 7.511], [7.047, 8.83, 9.446], [5.988, 5.708, 12.306], [7.997, 10.326, 7.392], [5.934, 3.531, 6.666], [3.774, 6.914, 6.095], [8.625, 2.5, 9.437], [3.104, 2.331, 10.741], [0.528, 0.269, 12.098], [7.532, 3.424, 6.608], [10.361, 7.794, 12.836], [3.947, 5.738, 8.846], [5.308, 9.598, 5.735], [4.627, 8.132, 5.384], [0.841, 7.464, 6.487], [4.285, 0.281, 5.318], [7.243, 2.536, 10.228], [6.25, 0.222, 10.987], [8.272, 8.969, 11.666], [7.048, 3.236, 13.829], [4.343, 5.45, 5.631], [10.446, 6.44, 9.166], [4.985, 6.656, 11.42], [7.622, 7.032, 13.893], [4.788, 4.925, 16.87], [2.445, 3.621, 11.468], [2.681, 5.655, 9.832], [7.967, 4.43, 13.264], [1.712, 0.873, 5.253], [0.948, 4.691, 18.814], [10.283, 4.792, 15.424], [3.675, 2.949, 21.44], [6.841, 8.231, 17.618], [3.136, 4.331, 15.041], [8.875, 8.195, 23.395], [1.788, 1.447, 17.502], [10.172, 2.944, 23.023], [2.261, 8.197, 21.922], [4.924, 2.945, 23.025], [6.396, 9.945, 21.633], [4.437, 2.902, 16.07], [5.65, 7.275, 16.154], [8.924, 6.444, 21.437], [9.249, 9.944, 19.377], [8.875, 1.197, 23.395], [10.172, 6.444, 23.023], [10.173, 9.944, 23.024], [7.509, 1.195, 21.919], [1.272, 8.116, 17.852], [2.705, 8.074, 19.764], [6.38, 4.99, 18.23], [8.503, 6.363, 11.542], [8.924, 9.944, 21.438], [3.626, 8.198, 23.398], [9.334, 2.764, 19.298], [5.795, 3.622, 14.704], [3.626, 4.701, 23.399], [2.26, 4.698, 21.923], [3.788, 6.38, 19.286], [1.825, 6.55, 14.766], [0.816, 4.695, 23.445], [3.626, 1.198, 23.398], [8.876, 4.696, 23.396], [1.147, 6.447, 21.634], [2.358, 4.774, 19.636], [8.926, 2.945, 21.437], [6.069, 8.194, 23.443], [0.554, 2.683, 14.029], [6.397, 2.944, 21.634], [0.485, 6.105, 18.186], [4.923, 9.944, 23.024], [7.335, 0.349, 14.808], [7.858, 8.176, 19.69], [6.068, 1.194, 23.446], [10.421, 8.291, 19.415], [1.146, 2.945, 21.636], [1.147, 9.947, 21.635], [7.51, 4.695, 21.92], [8.505, 2.929, 17.486], [2.259, 1.196, 21.923], [9.163, 6.47, 19.33], [7.946, 6.366, 17.725], [7.509, 8.195, 21.92], [6.537, 0.974, 18.124], [3.207, 2.946, 17.77], [4.963, 4.712, 19.698], [3.675, 9.946, 21.439], [4.923, 6.444, 23.023], [6.396, 6.444, 21.632], [3.675, 6.448, 21.439], [10.241, 4.586, 19.901], [2.974, 1.52, 15.836], [0.818, 8.195, 23.447], [0.224, 1.266, 16.159], [2.593, 1.347, 19.699], [4.197, 2.824, 19.45], [7.757, 4.724, 19.752], [10.402, 1.056, 19.05], [0.818, 1.194, 23.447], [5.82, 2.961, 17.987], [6.068, 4.694, 23.445], [2.928, 6.891, 17.448], [5.491, 9.653, 18.06], [0.652, 3.336, 17.968], [8.038, 10.065, 17.82], [5.984, 8.13, 14.376], [9.592, 8.352, 14.797], [6.032, 1.167, 16.14], [2.143, 9.954, 17.798], [6.143, 9.926, 13.595], [6.579, 2.133, 12.718], [5.579, 6.928, 18.715], [7.476, 8.967, 15.671], [3.741, 9.993, 19.282], [2.163, 7.78, 13.173], [1.336, 4.601, 14.158], [9.253, 10.412, 14.315], [4.016, 7.763, 14.331], [1.206, 5.54, 12.388], [0.664, 0.628, 14.062], [7.894, 1.274, 19.773], [2.93, 0.968, 11.577], [9.716, 2.974, 15.838], [5.194, 1.117, 19.62], [3.763, 6.252, 15.723], [1.34, 9.285, 14.468]]}, "run_times": ["melt and quench of 2 cells with the learned potential PET-MAD, 64 runs (167 atoms): 2,305 to 6,877 s each on 4 vCPUs (AMD EPYC, Intel Xeon).", "r²SCAN relaxation, 128 runs (167 atoms): 154 to 1,148 s each on 16 vCPUs (AMD EPYC, Intel Xeon).", "HSE06 single point, 4 runs (167 atoms): 559 to 958 s each on 16 vCPUs (AMD EPYC, Intel Xeon)."]}